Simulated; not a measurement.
{"formula": "Ti0.5Cr1.5GeC", "space_group": "P6_3/mmc", "property": "random alloy", "of": {"alloy": "(Ti1-xCrx)2GeC", "x": 0.75}, "method": {"name": "r²SCAN on a special quasirandom cell of 64 atoms, at 0 K and without the entropy of mixing", "program": "The DFT code, and icet 4.0 for the arrangement", "known_error": "We have no test on such alloys, and in our tests on eight alloys of two metals, the mixing energy missed the measured or fitted one by 17 meV per atom on average, and by 48 in Cu–Au."}, "notes": ["In our tests on metals, r²SCAN made strong magnets' moments 14% too large on average, and gave moments to many that have no magnetic order, which can also shift a mixing energy.", "The distances are means over each shared site's 3 nearest atoms.", "r²SCAN puts the magnetic metals Cr, Fe and Co too low in energy beside many of their compounds, so one that has been made can seem unstable, most of all where that element is among its competing phases. In our tests, the formation energies of CoSb, Co₂P, Zr₂Co, HfCo₂, FeGe, FeSi and Cr₃Si lay about 0.1 to 0.2 eV per atom above measured ones, but those of Pt's alloys with Cr or Fe (CrPt₃, FePt, FePt₃ and Fe₃Pt) lay about as far below."], "values": {"mixing_energy_meV_per_atom": 5.0, "interaction_parameter_eV_per_shared_site": 0.053, "formation_energy_eV_per_atom": -0.25, "net_spin_moment_μB_per_atom": null, "mean_sizes_of_spin_moments_in_atomic_spheres_μB": {"Cr": 1.88, "Ti": 0.08, "Ge": 0.06}, "density_g_per_cm3": 6.35, "volume_Å3_per_atom": 12.19, "volume_above_vegards_law_percent": -0.5, "mean_nearest_neighbour_distances_Å": {"Ti–C": 2.11, "Cr–C": 2.03}}, "structure": {"cell": {"a": 3.028, "c": 12.286}, "sites": [[{"Ti": 0.25, "Cr": 0.75}, "4f", "1/3", "2/3", 0.5866], ["Ge", "2c", "1/3", "2/3", 0.25], ["C", "2a", 0, 0, 0]], "relaxed_in": "r²SCAN", "starting_structure": "one between the relaxed Ti2GeC and Cr2GeC, both begun in the structure of Ti2GeC, which is a calculated one from the Materials Project"}, "ground_state": {"method": "r²SCAN", "program": "dft", "energy_above_hull_meV_per_atom": 21}, "notes_on_the_results": {"notes": ["Among measured and predicted phases the hull is of Cr3GeC (Cmcm), TiC (Fm-3m) and Ge, and lies 16 meV per atom below the end members in this structure, from which the mixing energy is taken.", "The mixing energy takes the end members on their usual meshes, and would be 5.1 meV per atom with them on the cell's own k-points. In our tests on small cells of metals, the k-points left errors of up to 4 meV per atom in the mixing energy.", "The cell's spins were started in the antiferromagnetic order that was found for Cr2GeC. No other start was tried, so a lower state may exist, and a real alloy's spins may be disordered. The mixing energy is taken from each end member's own lowest state, which for Ti2GeC has no moments.", "The cell's net moment of 0.09 μB per atom doesn't count as a value, since it depends on how this one arrangement shares the atoms between the two directions of spin.", "The structure is the supercell's average, in Ti2GeC's symmetry, and the atoms lie up to 0.16 Å from its sites. A learned potential took the relaxation's first steps, and DFT finished it.", "The formation energy is relative to antiferromagnetic bcc Cr, ω-Ti (lower in r²SCAN than its usual form), diamond Ge and graphite."]}, "run_times": {"this_property": ["r²SCAN single point, 5 runs (8 atoms): from 4 s (128 k-points, spin-polarised) to 8 s (432 k-points, spin-polarised, light settings) on 4 vCPUs, summing to 32 s.", "r²SCAN relaxation, 2 runs (8 atoms): 7 s (432 k-points, 5 steps) and 10 s (1,024 k-points, 4 steps) on 4 vCPUs.", "r²SCAN single point with band energies (8 atoms, 507 k-points, bands at 164 k-points): 9 s on 4 vCPUs (AMD EPYC).", "The learned potential PET-OMat, first guess at the structure, which DFT may not use (8 atoms): 7 s on 4 vCPUs (Intel Xeon).", "r²SCAN single point, 21 runs (8 atoms): from 7 s (432 k-points, light settings) to 98 s (960 k-points, spin-polarised) on 4 vCPUs (AMD EPYC), summing to 6.1 min.", "r²SCAN single point, 9 runs (spin-polarised): from 7 s (16 atoms, 216 k-points, light settings) to 5.2 min (64 atoms, 120 k-points) on 16 vCPUs (AMD EPYC), summing to 6.6 min.", "r²SCAN relaxation, 13 runs (spin-polarised): from 11 s (8 atoms, 676 k-points, 6 steps) to 7.4 min (64 atoms, 60 k-points, 5 steps) on 16 vCPUs (AMD EPYC), summing to 11 min.", "r²SCAN single point with band energies (8 atoms, 1,024 k-points, bands at 216 k-points, spin-polarised): 22 s on 16 vCPUs (AMD EPYC).", "The learned potential PET-OMat, relaxations of the shaken end members, with the choice of their supercell (64 atoms): 28 s on 4 vCPUs (AMD EPYC).", "icet and the learned potential PET-OMat, search for a special quasirandom structure, and its relaxation to start DFT from (64 atoms): 37 s on 4 vCPUs (AMD EPYC).", "Together these used 5.5 vCPU-hours.", "Its runs, timed or not, include those on its pure end members."]}}